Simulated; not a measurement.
{"formula": "Ag2Ga2TeS3", "space_group": "C2", "property": "surface energy and band edges", "of": {"face": "(1 1 0)", "terminations": ["S, with Ga at 0.41 Å beneath it as cut", "Ag, with S at 0.93 Å beneath it as cut"]}, "method": {"name": "r²SCAN on a slab", "program": "dft"}, "notes": ["The cut breaks 8.1 Ag–S (2.55 to 2.58 Å) and 2.7 Ga–S (2.30 Å) bonds per nm², for the two new faces together.", "The slab's two sides differ, so its energy and stress are their means, and any pair of numbers is in the order of the terminations.", "The slab is bare and stoichiometric. A learned potential (PET-OMat) chose its cut.", "The values leave out spin–orbit coupling.", "The remaining notes are on the crystal's structure and ground state.", "r²SCAN puts Cu's and Ag's filled d levels too high, so such a compound's gap is typically 0.6 to 1.1 eV too narrow, and can close."], "caution": "Some of these results are doubtful; see the notes after them.", "structure": {"cell": {"a": 12.124, "b": 5.797, "c": 6.044, "beta": 117.53}, "sites": [["Ag", "4c", 0.143, 0, 0.8735], ["Ga", "4c", 0.1292, 0.4557, 0.3928], ["Te", "2a", 0, 0.703, 0], ["S", "2b", 0, 0.2462, 0.5], ["S", "4c", 0.2492, 0.7123, 0.7033]], "relaxed_in": "r²SCAN", "starting_structure": "a calculated one, made by putting other elements into a structure from the Materials Project or the Crystallography Open Database and relaxing it with the learned potential PET-OMat", "slab": {"atoms": 32, "thickness_A": 20.4, "surface_cell": {"a": 6.04, "b": 6.72, "gamma": 114.6}}}, "values": {"mean_surface_energy_J_per_m2": null, "ionisation_energy_eV": null, "electron_affinity_eV": null}, "ground_state": {"method": "r²SCAN", "program": "dft", "energy_above_hull_meV_per_atom": 25, "magnetic_order": "none"}, "notes_on_the_results": {"notes": ["As cut, the slab has an electric field inside, from a polar cut or from charge that passes between its sides, and it wasn't relaxed. Another termination of this face needn't have one. Such a field tilts a slab's levels, and makes its energy depend on its thickness. So its figures are unreliable, and none is given as a value."], "on_the_method": {"known_error": "None applies, since it gives no value."}}, "run_times": {"this_property": ["The learned potential PET-OMat, first guess at the structure, which DFT may not use (8 atoms): 7 s on 4 vCPUs (Intel Xeon).", "The learned potential PET-OMat, screening and relaxations of candidate slabs, 4 runs (at most 128 atoms): from 44 s (1 face) to 7.8 min (15 faces) on 16 vCPUs (AMD EPYC), summing to 11 min.", "r²SCAN single point, 10 runs (cell with vacuum): from 19 s to 34 s (both of those: 32 atoms, 12 k-points) on 16 vCPUs (AMD EPYC), summing to 4.3 min.", "r²SCAN single point, 6 runs: from 12 s (8 atoms, 54 k-points) to 29 s (24 atoms, 6 k-points, cell with vacuum) on 4 vCPUs (AMD EPYC), summing to 2.0 min.", "r²SCAN relaxation in a fixed cell, 4 runs (9 k-points, cell with vacuum): from 21 s (24 atoms, 5 steps) to 46 s (32 atoms, 5 steps) on 16 vCPUs (AMD EPYC), summing to 2.2 min.", "r²SCAN single point with band energies, 2 runs (32 atoms, 12 k-points, bands at 29 k-points, cell with vacuum): 64 to 71 s each on 16 vCPUs (AMD EPYC).", "r²SCAN single point with band energies, 2 runs (8 atoms, bands at 1 k-point): 12 s (48 k-points) and 14 s (75 k-points) on 4 vCPUs (AMD EPYC).", "HSE06 single point with band energies (8 atoms, 75 k-points, bands at 3 k-points): 38 s on 16 vCPUs (AMD EPYC).", "HSE06 single point, 2 runs (24 atoms, 6 k-points, cell with vacuum): 5.2 to 6.9 min each on 16 vCPUs (AMD EPYC).", "Together these used 8.8 vCPU-hours.", "These runs were for 6 cuts of its faces together."]}}